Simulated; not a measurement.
{"formula": "ZrS3", "space_group": "P2_1/m", "property": "a first look at the phonon spectrum and its stability", "method": {"name": "harmonic phonons in a learned potential, starting from the crystal as relaxed in r²SCAN+rVV10", "program": "the learned potential PET-OMat", "settings": {"potential": "PET-OMat"}, "run_in": "PET-OMat", "by_quantity": ["highest phonon at Γ without LO–TO splitting: PET-OMat, harmonic, on a structure that the potential relaxed and DFT didn't"], "in_general": "The potential, and not DFT, relaxes the crystal. Force constants come from moving each atom in a supercell. A potential has no electric fields or spins, so the LO–TO splitting is missing. In PET-MAD, 14 of 217 non-magnetic crystals known at room temperature have imaginary modes, and nine in ten of the stable ones' entropies lie within 8% of measured ones (CRC Handbook; Robie and Hemingway, 1995). The potential gives the forces, and no DFT is run. Our own scripts relax the crystal, and find the force constants and frequencies at the calculated wavevectors. phonopy interpolates, and the scripts sum over its modes.", "caveats": ["The potential has no electric fields, so a polar insulator's LO–TO splitting is missing, and the top of its spectrum may be too low. PET-OMat learned no dispersion forces, so the low modes that move whole layers, chains or molecules are unsure.", "Dispersion: every mode's frequency in cm⁻¹ along three lines from Γ, in the reciprocal axes of the conventional cell, up to the wave that doubles the primitive cell. A point with * is interpolated. A mode with * that lies below the lowest calculated one may be the interpolation's own error."]}, "notes": ["Dispersion: every mode's frequency in cm⁻¹ along three lines from Γ, in the reciprocal axes of the conventional cell, up to the wave that doubles the primitive cell. A point with * is interpolated. A mode with * that lies below the lowest calculated one may be the interpolation's own error."], "caution": "Some of these results are doubtful; see the notes after them.", "structure": {"cell": {"a": 5.147, "b": 3.637, "c": 9.014, "beta": 97.38}, "sites": [["Zr", "2e", 0.2153, 0.25, 0.3453], ["S", "2e", 0.0274, 0.25, 0.8285], ["S", "2e", 0.626, 0.25, 0.8317], ["S", "2e", 0.7375, 0.25, 0.4456]], "relaxed_in": "r²SCAN+rVV10", "starting_structure": "a calculated one from the Materials Project"}, "values": {"has_no_imaginary_phonon_by_a_learned_potential": null, "lowest_optical_phonon_at_Γ_(negative_if_imaginary)_by_a_learned_potential_in_cm⁻¹": 62, "highest_phonon_at_Γ_without_the_LO_shift_by_a_learned_potential_in_cm⁻¹": 519, "lowest_phonon_among_the_waves_that_double_the_cell_(negative_if_imaginary)_by_a_learned_potential_in_cm⁻¹": -1, "most_imaginary_phonon_(negative_or_0_if_there_is_none)_by_a_learned_potential_in_cm⁻¹": null, "top_of_the_phonon_spectrum_by_a_learned_potential_in_cm⁻¹": 522, "mean_phonon_frequency_by_a_learned_potential_in_cm⁻¹": null, "ratio_of_the_lowest_phonon_gap's_upper_edge_to_its_lower_(1_if_there_is_no_gap)_by_a_learned_potential": null, "zero-point_energy_by_a_learned_potential_in_meV_per_atom": null, "vibrational_entropy_at_298_K_by_a_learned_potential_in_J/(K·mol_of_atoms)": null, "harmonic_heat_capacity_at_298_K_by_a_learned_potential_in_J/(K·mol_of_atoms)": null}, "notes_on_the_results": {"notes": ["Harmonic phonons in the learned potential PET-OMat, which learned PBE, from moving each atom in a supercell at least 17 Å across. The potential itself relaxed the crystal, to 24.86 Å³ per atom (19% more than in r²SCAN+rVV10, with c 17% longer), and every value here is for that structure, which DFT didn't relax. The potential has no electric fields, so a polar insulator's LO–TO splitting is missing, and the top of its spectrum may be too low. PET-OMat learned no dispersion forces, so the low modes that move whole layers, chains or molecules are unsure.", "Structure as PET-OMat, and not DFT, relaxed it: {\"group\": \"P2_1/m\", \"cell\": {\"a\": 5.186, \"b\": 3.658, \"c\": 10.54, \"beta\": 95.85}, \"sites\": [[\"Zr\", \"2e\", 0.2227, 0.25, 0.368], [\"S\", \"2e\", 0.0085, 0.25, 0.7817], [\"S\", \"2e\", 0.608, 0.25, 0.7816], [\"S\", \"2e\", 0.7404, 0.25, 0.4538]]} Neighbours: Zr has 8 S (2 at 2.61, 4 at 2.62 and 2 at 2.74 Å). S1 has 1 S at 2.08 Å and 2 Zr at 2.62 Å. S2 has 1 S at 2.08 Å and 2 Zr at 2.62 Å. S3 has 4 Zr (2 at 2.61 and 2 at 2.74 Å). The shortest Zr–Zr distance is 3.66 Å.", "Stability: not settled. The lowest mode is 1i cm⁻¹ at q = (0, 0, 1/2). That is within the calculation's noise of zero. It has 51% of its kinetic energy on S and 49% on Zr, and moves the atoms mostly along a. Here q is in the reciprocal axes of the conventional cell.", "At Γ the optical modes are at 62, 78, 89, 100, 123, 123, 133, 209, 217, 223, 225, 232, 266, 269, 273, 289, 302, 303, 345, 519 and 519 cm⁻¹. The whole spectrum's top is 522 cm⁻¹.", "On the zone's boundary, where a wave doubles the cell, the lowest mode at each point is 1i cm⁻¹ at q = (0, 0, 1/2), 62 cm⁻¹ at q = (1/2, 0, 0), 62 cm⁻¹ at q = (1/2, 0, 1/2), 65 cm⁻¹ at q = (0, 1/2, 0), 65 cm⁻¹ at q = (0, 1/2, 1/2), 103 cm⁻¹ at q = (1/2, 1/2, 0) and 103 cm⁻¹ at q = (1/2, 1/2, 1/2).", "The following don't count as values, since they need every mode to be real, which is in doubt. With every imaginary mode taken as a real one of the same size, the sums over the zone give a mean frequency of 227 cm⁻¹, a zero-point energy of 42.1 meV per atom, and at 298 K an entropy of 28.1 and a heat capacity of 22.2 J/(K·mol of atoms). The lowest gap in the spectrum runs from 345 to 514 cm⁻¹.", "Along (ζ, 0, 0), ζ = 0: 0 (×3), 62, 78, 89, 100, 123, 123, 133, 209, 217, 223, 225, 232, 266, 269, 273, 289, 302, 303, 345, 519, 519; ζ = 1/8*: 16, 16, 34, 73, 77, 94, 105, 125, 127, 131, 208, 217, 223, 229, 234, 266, 271, 272, 294, 298, 304, 344, 520, 520; ζ = 1/4*: 33, 35, 64, 75, 95, 106, 116, 127, 132, 135, 207, 216, 223, 235, 237, 263, 269, 278, 287, 302, 311, 339, 521, 521; ζ = 3/8*: 49, 56, 71, 79, 116, 119, 125, 127, 141, 143, 210, 215, 223, 232, 244, 258, 267, 274, 289, 310, 313, 332, 522, 522; ζ = 1/2: 62 (×2), 73, 73, 126, 126, 127, 129, 146, 146, 213, 213, 225, 225, 251, 251, 268, 268, 302, 302, 323 (×2), 522 (×2).", "Along (0, ζ, 0), ζ = 0: as above; ζ = 1/24*: 5i, 16, 26, 62, 81, 88, 97, 125, 128, 132, 210, 218, 225, 226, 238, 266, 269, 273, 288, 301, 303, 344, 519, 519; ζ = 1/8*: 14, 41, 63, 72, 86, 88, 102, 129, 141, 154, 217, 225, 233, 238, 262, 266, 268, 275, 286, 299, 302, 333, 518, 519; ζ = 1/4: 54, 60, 65, 78, 90, 109, 136, 142, 177, 192, 229, 236, 241, 249, 250, 261, 275, 276, 282, 298, 313, 325, 516, 518; ζ = 3/8*: 66, 67, 86, 86, 105, 108, 162, 166, 205, 218, 234, 235, 239, 244, 254, 255, 271, 276, 279, 293, 307, 322, 514, 517; ζ = 1/2: 65 (×2), 104 (×2), 109 (×2), 169 (×2), 219 (×2), 233 (×2), 245 (×2), 255 (×2), 275 (×2), 284 (×2), 310 (×2), 515 (×2).", "Along (0, 0, ζ), ζ = 0: as above; ζ = 1/8*: 0, 0, 5, 62, 78, 89, 100, 123, 123, 132, 209, 217, 223, 225, 232, 266, 269, 273, 289, 302, 303, 345, 519, 519; ζ = 1/4*: 1i, 0, 8, 62, 78, 89, 100, 123, 123, 132, 209, 217, 223, 225, 232, 266, 269, 272, 289, 302, 303, 345, 519, 519; ζ = 3/8*: 1i, 0, 11, 62, 78, 90, 99, 123, 123, 132, 209, 217, 223, 225, 232, 266, 270, 272, 289, 302, 303, 345, 519, 519; ζ = 1/2: 1i, 1, 12, 62, 78, 90, 99, 123, 123, 131, 209, 217, 223, 225, 232, 266, 270, 272, 289, 302, 303, 345, 519, 519."], "on_the_method": {"caveats": ["Stability: not settled.", "The following don't count as values, since they need every mode to be real, which is in doubt. With every imaginary mode taken as a real one of the same size, the sums over the zone give a mean frequency of 227 cm⁻¹, a zero-point energy of 42.1 meV per atom, and at 298 K an entropy of 28.1 and a heat capacity of 22.2 J/(K·mol of atoms)."]}}, "run_times": {"this_calculation": ["The learned potential PET-OMat, relaxation, and finite-displacement phonons in a supercell (256 atoms, 48 displacements): 38 s on 4 vCPUs (AMD EPYC).", "phonopy, phonon spectrum and thermal properties from given force constants (8 atoms): 2 s on 4 vCPUs (AMD EPYC).", "phonopy, phonon dispersion from given force constants (8 atoms): 2 s on 4 vCPUs (AMD EPYC).", "Together these used 2.8 vCPU-minutes."]}}